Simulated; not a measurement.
{"formula": "Hf2As", "space_group": "Pnma", "property": "electric field gradients and quadrupole couplings", "method": {"name": "r²SCAN", "program": "dft", "known_error": "In our tests on 74 crystals, 83 quadrupole couplings of various elements lay typically 10% from the measured ones, and within 25% four times in five, though small ones can be far off."}, "notes": ["The gradients are for atoms at rest. Vzz is the tensor's principal value of largest size. A coupling is the size of eQVzz/h, for the isotope's tabulated quadrupole moment Q (Stone, IAEA, INDC(NDS)-0833, 2021). A site's number counts its element's sites in the structure's order.", "Spin–orbit coupling is left out, which can move the gradients at and beside Hf. In our tests it moved some heavy elements' by next to nothing, and Bi's in Bi₂Se₃ by over half."], "caution": "Some of these results are doubtful; see the notes after them.", "values": {"sites": {"Hf1": {"Vzz_1e21_V_per_m2": 0.89, "asymmetry": 0.68, "isotope": "177Hf", "quadrupole_coupling_size_MHz": 72.2, "highest_NQR_line_MHz": 14.7}, "Hf2": {"Vzz_1e21_V_per_m2": 4.6, "asymmetry": 0.3, "isotope": "177Hf", "quadrupole_coupling_size_MHz": 375, "highest_NQR_line_MHz": 79.6}, "As": {"Vzz_1e21_V_per_m2": 7.86, "asymmetry": 0.22, "Vzz_axis": "at 72° to its shortest bond (to Hf)", "isotope": "75As", "quadrupole_coupling_size_MHz": 59.1, "highest_NQR_line_MHz": 29.8}}}, "structure": {"cell": {"a": 7.213, "b": 3.576, "c": 8.963}, "sites": [["Hf", "4c", 0.0187, 0.25, 0.168], ["Hf", "4c", 0.1478, 0.25, 0.5627], ["As", "4c", 0.2734, 0.25, 0.8492]], "relaxed_in": "r²SCAN", "starting_structure": "a calculated one from the Alexandria database"}, "ground_state": {"method": "r²SCAN", "program": "dft", "energy_above_hull_meV_per_atom": 37, "magnetic_order": "none"}, "notes_on_the_results": {"notes": ["By Löwdin's projections, As's p orbital along the axis of Vzz holds 1.22 electrons, and the two across it 1.27 each on average. These counts move charge from anions to cations, so they compare only between sites with like neighbours, and to about 0.03 electron. In our tests an imbalance of under 0.2 electron followed the gradient poorly.", "At Hf1 and Hf2, a coarser mesh of k-points may change the gradient by up to a quarter, or by 0.04 × 10²¹ V/m² where it is small.", "The remaining notes are on the crystal's structure and ground state.", "The crystal lies 37 meV per atom above another structure of this formula, one from the Materials Project in space group Pnnm."]}, "run_times": {"this_property": ["r²SCAN single point with electric field gradients (12 atoms, 780 k-points): 51 s on 16 vCPUs (Intel Xeon).", "r²SCAN single point with electric field gradients (12 atoms, 360 k-points): 57 s on 4 vCPUs (Intel Xeon).", "r²SCAN single point (12 atoms, 360 k-points): 2.0 min on 4 vCPUs (Intel Xeon).", "Together these used 25 vCPU-minutes."]}}